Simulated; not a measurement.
{"formula": "Pr(SO4)Cl", "space_group": "P2_1/c", "property": "band gap", "method": {"name": "HSE06, without phonons or spin–orbit coupling", "program": "our DFT code"}, "notes": ["Real 4f levels can lie within the gap, and absorb light below it.", "The remaining notes are on the crystal's structure and ground state.", "Pr is calculated as trivalent, with its 4f electrons held in the core, so their moment and levels are left out. Its PAW file is pslibrary's, regenerated with an added f projector that was set by agreement with VASP.", "Pr's filled 4f level can really lie above the anions' bands, and narrow the gap greatly. Pr₂O₃'s measured optical gap is 3.9 eV (quoted by Boust et al., arXiv:2110.00400), while in our test HSE06 gave 5.3 with Pr's 4f shell frozen."], "values": {"band_gap_eV": 6.27, "gap_type": "direct", "valence_top_at": "Γ", "conduction_bottom_at": "Γ", "least_direct_gap_eV": 6.27}, "structure": {"cell": {"a": 6.702, "b": 8.12, "c": 8.584, "beta": 114.07}, "sites": [["Pr", "4e", 0.1141, 0.1954, 0.2243], ["S", "4e", 0.278, 0.583, 0.0652], ["Cl", "4e", 0.2324, 0.0358, 0.9717], ["O", "4e", 0.1273, 0.6854, 0.112], ["O", "4e", 0.1768, 0.5821, 0.8726], ["O", "4e", 0.2892, 0.0877, 0.6236], ["O", "4e", 0.494, 0.6573, 0.1266]], "relaxed_in": "r²SCAN", "starting_structure": "a calculated one from the Materials Project"}, "ground_state": {"method": "r²SCAN", "program": "our DFT code", "energy_above_hull_meV_per_atom": 0, "band_gap_eV": 5.33, "magnetic_order_without_4f_moments": "none"}, "notes_on_the_results": {"on_the_method": {"known_error": "In our tests on 19 crystals other than halides to which it gave over 6 eV, HSE06 missed the measured gap, mostly an edge of absorption, by 0.65 eV on average, and was usually too narrow."}}, "run_times": {"this_property": ["Our DFT code, HSE06 single point with band energies (28 atoms, 20 k-points, bands at 7 k-points): 5.5 min on 16 vCPUs (AMD EPYC)."]}}